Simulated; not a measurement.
{"material": "amorphous SiO₂/largely crystalline HfO₂ with an oxide layer of 75% Ca and 25% In", "family": "dipole layers between amorphous silica and largely crystalline hafnia", "design": {"dopant": "In", "codopant": "Ca", "share": 75}, "added_cations_1e14_per_cm2": {"Ca": 5.44, "In": 1.81}, "method": "Learned potentials made this structure. NEP89 quenched the two films, and PET-MAD relaxed them, and then, with every mass set to 25 u, melted the middle of the stack at 5000 K, held it at 3200 K for 4.5 ps, cooled it to 1400 K in 9 ps and then to 100 K, and relaxed it. r²SCAN at 500 eV (PAW, Γ point, dipole correction) then relaxed it for up to 12 steps, towards 0.12 eV/Å. Atoms tagged 0 stayed where the potentials put them, and those tagged 2 moved as one body. The undoped stacks' and crystalline oxides' values were calculated beforehand in the DFT code, with the same PAW files. A threshold shift is the vacuum step of a blank, which is the same stack with a layer of HfO₂, less this stack's.", "check_against_measurements": "This method missed its check: for six elements, differences between mean shifts were 0.32 V off, where 0.25 was allowed and predicting no change gives 0.44. That supports a large change's direction, and not its size. The other quantities are unchecked. No measured shift was compared for Ca. No measured shift was compared for In.", "limits": "There is no silicon channel, gate metal or fixed charge, and the layer was put at the interface by hand. The potentials have no explicit long-range electrostatics. PET-MAD's energies favour large dipoles more than r²SCAN's do, so it probably exaggerates differences between layers. The slab's free faces can set its gap. The melt's height is fixed by an assumed volume for each oxide, which the added thickness mostly repeats.", "note": "This is one small glass. Its step scatters from glass to glass by 0.6 to 1.2 V, depending on the layer, so only the mean of many is a prediction. A state's shares are as the DFT code divides it among the atoms, and another division would give other shares.", "zero_of_the_shifts": "The blank only adds HfO₂ to HfO₂, which should shift nothing, yet its vacuum step lies 0.26 ± 0.05 V from that of the stack with no layer, for an unknown cause. So the zero of these shifts is unsure by about that much, and those from the blank were mostly more negative than the measured ones.", "threshold_shift_of_all_cells_V": {"mean": -0.703, "standard_error": 0.071, "cells": 127, "mean_from_the_stack_with_no_layer": -0.442}, "r2SCAN": {"vacuum_step_hafnia_less_silica_eV": -0.149, "slab_gap_eV": 2.938, "highest_filled_state_shares": {"O": 0.95, "Si": 0.0, "Hf": 0.05, "Ca": 0.0, "In": 0.0}, "lowest_empty_state_shares": {"O": 0.52, "Si": 0.02, "Hf": 0.03, "Ca": 0.04, "In": 0.39}, "threshold_shift_V": -1.528, "largest_force_left_eV_per_angstrom": 0.105, "dopants": {"Ca": {"effective_coordination_number": 4.92, "oxygen_bond_angstrom": 2.324, "share_of_its_oxygens_on_Si": 0.37, "share_of_its_oxygens_on_Hf": 0.7}, "In": {"effective_coordination_number": 3.91, "oxygen_bond_angstrom": 2.048, "share_of_its_oxygens_on_Si": 0.5, "share_of_its_oxygens_on_Hf": 0.5}}, "Si_O_Si_bridges": 43, "oxygens_on_one_Si": 10, "O_O_bonds": 0}, "structure_from_the_learned_potentials": {"cell_angstrom": [10.5, 10.5, 29.0], "elements": "O O O O Si O O Si Si Si O O Si O O O O Si Si O O O O O Si Si O Si O O O O O Si Si Si O Si Si Si Si O O O O O O Si O O O O O O O O O O Si Si Si O O Si O O Si O O O Si O O O Hf O O Hf O O O Hf O O Hf O Hf Hf O O O O Hf Hf Hf O O O Hf Hf O O O O O O O Hf Hf Hf Hf O O Hf Hf O O O O Hf O O Hf Hf O Hf O Hf O O O Hf O O O O O O Hf O O O O O Ca Ca O In O O Ca O O O O In Ca Ca O O Ca", "tags": "01001011111001110110111010011010100000000111001001101010000100000110111021211212122221222112111221122222221111111222111112112112121212122222121111111111111111111", "positions_angstrom": [[6.782, 2.084, 7.658], [9.714, 8.702, 10.678], [2.41, 1.189, 8.455], [6.141, 0.869, 5.418], [1.954, 7.488, 13.351], [6.708, 7.78, 6.687], [5.585, 7.35, 12.364], [9.149, 1.955, 11.683], [0.94, 3.669, 12.681], [6.506, 8.691, 12.111], [2.518, 3.302, 12.365], [4.824, 8.987, 5.539], [7.979, 6.825, 7.105], [4.841, 4.696, 12.355], [4.55, 6.096, 10.24], [0.397, 4.896, 11.799], [10.348, 5.186, 8.34], [2.365, 0.239, 9.842], [8.499, 7.804, 10.055], [9.706, 1.882, 8.061], [1.157, 0.134, 10.928], [8.1, 1.426, 12.798], [8.553, 6.373, 10.825], [5.014, 4.557, 7.855], [5.119, 0.804, 11.237], [10.426, 5.354, 6.725], [1.465, 5.712, 6.273], [0.869, 5.308, 15.24], [2.374, 9.227, 9.296], [2.702, 5.34, 8.55], [0.081, 2.329, 12.374], [10.083, 3.88, 6.168], [8.084, 4.81, 14.011], [9.359, 0.531, 8.895], [7.016, 2.098, 6.045], [4.957, 0.007, 6.146], [5.346, 5.989, 5.597], [6.513, 0.741, 8.515], [1.21, 9.049, 8.178], [5.143, 7.518, 6.206], [9.977, 2.309, 6.514], [7.131, 8.534, 10.615], [8.492, 3.317, 11.059], [0.766, 6.559, 14.118], [9.336, 6.486, 6.229], [7.905, 10.429, 8.534], [3.648, 0.597, 10.697], [2.366, 6.455, 7.424], [0.948, 1.643, 6.179], [5.583, 10.057, 12.136], [6.121, 1.124, 10.031], [7.331, 5.355, 7.294], [1.26, 8.161, 12.057], [8.602, 1.874, 5.705], [3.967, 3.581, 10.121], [1.222, 7.476, 7.969], [6.362, 3.542, 5.645], [3.753, 7.246, 7.07], [2.174, 0.802, 6.859], [4.501, 6.262, 11.874], [5.979, 4.816, 6.575], [10.334, 9.829, 8.454], [5.356, 10.391, 7.744], [4.13, 4.898, 9.172], [1.809, 9.721, 6.831], [2.478, 8.526, 14.442], [3.972, 3.43, 11.734], [3.577, 0.885, 6.039], [9.313, 0.922, 10.451], [3.119, 6.554, 12.653], [0.286, 9.439, 11.712], [8.545, 7.534, 8.424], [7.742, 5.577, 21.755], [6.211, 4.357, 19.738], [2.49, 6.696, 22.052], [2.587, 6.968, 19.845], [9.605, 4.229, 19.286], [9.492, 1.444, 22.053], [9.569, 9.493, 19.488], [7.74, 8.103, 21.563], [10.064, 5.188, 16.211], [4.24, 4.112, 23.152], [4.232, 2.855, 21.569], [5.991, 8.068, 23.515], [2.49, 1.447, 22.053], [7.742, 7.067, 17.93], [5.992, 6.694, 22.047], [4.24, 9.361, 23.15], [2.493, 5.262, 23.582], [0.629, 1.787, 17.776], [4.691, 1.877, 17.609], [0.738, 8.102, 21.566], [7.751, 8.422, 19.458], [2.406, 0.472, 18.043], [6.071, 0.498, 18.343], [5.994, 5.26, 23.575], [0.739, 2.853, 21.571], [4.287, 7.318, 17.757], [7.636, 0.222, 14.446], [5.992, 1.445, 22.052], [9.492, 2.817, 23.523], [2.488, 8.069, 23.521], [5.991, 0.009, 23.578], [2.492, 0.011, 23.579], [4.24, 0.33, 21.76], [7.74, 2.852, 21.568], [6.17, 1.702, 19.912], [9.396, 5.851, 18.098], [7.765, 3.12, 19.394], [0.715, 2.91, 19.451], [4.223, 8.448, 19.467], [2.222, 5.514, 16.051], [5.992, 9.515, 19.776], [0.741, 9.358, 23.15], [7.742, 9.357, 23.148], [9.492, 0.007, 23.58], [7.673, 4.566, 17.663], [2.405, 9.496, 19.539], [5.948, 7.02, 19.893], [9.43, 0.441, 17.974], [9.459, 6.972, 19.895], [7.742, 0.328, 21.761], [2.694, 5.876, 17.976], [6.063, 5.715, 18.331], [9.49, 8.066, 23.518], [0.744, 8.32, 19.39], [4.403, 4.805, 17.78], [7.743, 4.111, 23.148], [7.683, 9.805, 17.919], [9.49, 5.26, 23.577], [7.79, 1.846, 17.8], [0.742, 4.109, 23.154], [2.399, 1.663, 19.77], [5.99, 2.82, 23.52], [4.266, 9.924, 17.965], [0.742, 0.326, 21.76], [0.743, 5.575, 21.761], [2.49, 2.819, 23.525], [9.493, 6.694, 22.048], [4.232, 8.105, 21.566], [9.445, 1.67, 19.847], [4.24, 5.579, 21.76], [9.114, 0.41, 15.756], [0.718, 6.886, 17.966], [6.892, 3.487, 12.87], [4.174, 8.807, 15.919], [10.223, 9.97, 13.1], [9.657, 4.758, 10.129], [4.95, 2.171, 12.149], [0.781, 9.761, 17.561], [0.857, 10.215, 15.054], [5.945, 10.163, 15.472], [7.529, 8.876, 13.341], [2.024, 4.299, 18.974], [6.548, 2.116, 14.775], [4.77, 1.451, 15.612], [4.213, 3.213, 19.364], [8.339, 3.505, 15.778], [0.859, 3.971, 14.281], [2.881, 0.573, 15.92], [9.094, 6.443, 13.107]]}, "structure_after_r2SCAN": {"cell_angstrom": [10.5, 10.5, 29.0], "elements": "O O O O Si O O Si Si Si O O Si O O O O Si Si O O O O O Si Si O Si O O O O O Si Si Si O Si Si Si Si O O O O O O Si O O O O O O O O O O Si Si Si O O Si O O Si O O O Si O O O Hf O O Hf O O O Hf O O Hf O Hf Hf O O O O Hf Hf Hf O O O Hf Hf O O O O O O O Hf Hf Hf Hf O O Hf Hf O O O O Hf O O Hf Hf O Hf O Hf O O O Hf O O O O O O Hf O O O O O Ca Ca O In O O Ca O O O O In Ca Ca O O Ca", "tags": "01001011111001110110111010011010100000000111001001101010000100000110111021211212122221222112111221122222221111111222111112112112121212122222121111111111111111111", "positions_angstrom": [[6.782, 2.084, 7.658], [9.722, 8.769, 10.636], [2.41, 1.189, 8.455], [6.141, 0.869, 5.418], [2.109, 7.604, 13.163], [6.708, 7.78, 6.687], [5.703, 7.316, 12.34], [9.223, 2.045, 11.564], [1.128, 3.641, 12.521], [6.581, 8.686, 12.079], [2.663, 3.09, 12.316], [4.824, 8.987, 5.539], [7.979, 6.825, 7.105], [4.901, 4.702, 12.317], [4.666, 6.093, 10.17], [0.796, 4.839, 11.527], [10.348, 5.186, 8.34], [2.404, 0.255, 9.842], [8.525, 7.833, 10.045], [9.706, 1.882, 8.061], [1.193, 0.209, 10.919], [8.144, 1.475, 12.598], [8.639, 6.45, 10.884], [5.014, 4.557, 7.855], [5.175, 0.781, 11.249], [10.426, 5.354, 6.725], [1.465, 5.712, 6.273], [1.233, 5.401, 14.956], [2.376, 9.242, 9.295], [2.702, 5.34, 8.55], [0.131, 2.377, 12.307], [10.083, 3.88, 6.168], [8.38, 4.953, 13.811], [9.359, 0.531, 8.895], [7.016, 2.098, 6.045], [4.957, 0.007, 6.146], [5.346, 5.989, 5.597], [6.513, 0.741, 8.515], [1.21, 9.049, 8.178], [5.143, 7.518, 6.206], [9.977, 2.309, 6.514], [7.142, 8.556, 10.557], [8.575, 3.385, 10.929], [0.951, 6.659, 13.898], [9.336, 6.486, 6.229], [7.905, 10.429, 8.534], [3.702, 0.594, 10.693], [2.366, 6.455, 7.424], [0.948, 1.643, 6.179], [5.607, 10.014, 12.136], [6.158, 1.105, 10.033], [7.331, 5.355, 7.294], [1.326, 8.285, 11.93], [8.602, 1.874, 5.705], [4.027, 3.572, 10.103], [1.222, 7.476, 7.969], [6.362, 3.542, 5.645], [3.753, 7.246, 7.07], [2.174, 0.802, 6.859], [4.605, 6.264, 11.796], [5.979, 4.816, 6.575], [10.334, 9.829, 8.454], [5.356, 10.391, 7.744], [4.13, 4.898, 9.172], [1.809, 9.721, 6.831], [2.722, 8.65, 14.188], [4.09, 3.394, 11.709], [3.577, 0.885, 6.039], [9.382, 0.93, 10.426], [3.193, 6.618, 12.436], [0.29, 9.512, 11.652], [8.545, 7.534, 8.424], [8.284, 5.822, 21.299], [6.694, 4.613, 19.314], [3.033, 6.941, 21.596], [3.124, 7.201, 19.364], [10.113, 4.454, 18.925], [10.035, 1.69, 21.597], [10.097, 9.728, 19.096], [8.282, 8.348, 21.107], [10.486, 5.284, 15.957], [4.783, 4.358, 22.696], [4.774, 3.101, 21.113], [6.533, 8.314, 23.059], [3.032, 1.692, 21.597], [8.269, 7.294, 17.477], [6.535, 6.94, 21.591], [4.782, 9.607, 22.694], [3.036, 5.507, 23.126], [1.179, 2.038, 17.345], [4.935, 2.001, 17.269], [1.28, 8.348, 21.11], [8.279, 8.656, 19.007], [2.991, 0.739, 17.669], [6.57, 0.687, 17.857], [6.536, 5.506, 23.12], [1.281, 3.098, 21.115], [4.79, 7.514, 17.274], [8.088, 0.334, 14.27], [6.534, 1.69, 21.596], [10.034, 3.062, 23.068], [3.03, 8.314, 23.065], [6.533, 0.254, 23.122], [3.034, 0.256, 23.124], [4.782, 0.575, 21.304], [8.282, 3.098, 21.112], [6.676, 1.934, 19.43], [9.895, 6.067, 17.75], [8.243, 3.356, 18.982], [1.242, 3.165, 19.017], [4.746, 8.645, 19.015], [2.669, 5.624, 15.597], [6.518, 9.754, 19.294], [1.283, 9.603, 22.694], [8.284, 9.602, 22.693], [10.034, 0.253, 23.124], [8.179, 4.779, 17.294], [2.939, 9.747, 19.119], [6.472, 7.264, 19.425], [9.972, 0.7, 17.639], [9.994, 7.23, 19.46], [8.284, 0.573, 21.306], [3.207, 6.091, 17.5], [6.569, 5.934, 17.877], [10.032, 8.311, 23.062], [1.28, 8.57, 18.928], [4.924, 5.007, 17.29], [8.285, 4.356, 22.692], [8.244, 10.038, 17.486], [10.032, 5.505, 23.122], [8.288, 2.084, 17.392], [1.284, 4.355, 22.699], [2.921, 1.918, 19.362], [6.532, 3.066, 23.064], [4.768, 10.077, 17.52], [1.284, 0.572, 21.304], [1.285, 5.82, 21.306], [3.032, 3.065, 23.069], [10.035, 6.939, 21.592], [4.775, 8.35, 21.11], [9.982, 1.906, 19.404], [4.782, 5.824, 21.305], [9.607, 0.765, 15.434], [1.228, 7.109, 17.511], [7.076, 3.674, 12.777], [4.585, 9.033, 15.507], [10.181, 9.987, 13.053], [9.774, 4.874, 10.178], [5.095, 2.165, 12.143], [1.288, 10.002, 17.159], [1.268, 10.459, 14.807], [6.429, 10.429, 15.363], [7.656, 8.853, 13.257], [2.55, 4.546, 18.528], [6.972, 2.343, 14.614], [5.148, 1.699, 15.25], [4.719, 3.468, 18.943], [8.841, 3.57, 15.509], [1.095, 4.02, 14.089], [3.341, 0.717, 15.459], [9.142, 6.797, 13.212]]}, "run_times": ["melt and quench of 2 cells with the learned potential PET-MAD, 64 runs (161 atoms): 2,178 to 7,550 s each on 4 vCPUs (AMD EPYC, Intel Xeon).", "r²SCAN relaxation, 127 runs (161 atoms): 115 to 838 s each on 16 vCPUs (AMD EPYC, Intel Xeon).", "HSE06 single point, 4 runs (161 atoms): 594 to 730 s each on 16 vCPUs (AMD EPYC)."]}